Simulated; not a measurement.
{"property": "core-level binding energies and their shifts (XPS)", "surface": "Ge(100)-(2×1), with one OH and one H on each dimer, and every OH on the same side of the row", "species": "C2H4 (ethylene), after a reaction on the surface. 2 of its C are each bonded to 1 Ge of the surface. It has gone into one of the slab's bonds. Within the slab 1 Ge–Ge bond opened.", "structure_from": "r²SCAN+rVV10 in our DFT code relaxed it, after a search with a learned potential. That search was for the whole adsorbate and met this product on the way, so other products may lie lower, and the barrier to it wasn't calculated. In that functional it lies at -1.01 eV from the clean slab and the free adsorbate.", "series": ["Core levels of the products of the adsorption of C2H4 on the hydroxylated (100) faces of Si and Ge, changing the share of Ge", "Core levels of the products of the adsorption of C2H4 on Ge(100), changing how the surface is ended"], "slab": "The slab was cut from the bulk crystal, with 7 atomic layers and an H-capped back. The lowest 2 layers and their H are held. The best arrangements from annealing with the learned potential PET-MAD-S were at most 0.01 eV lower in DFT. Here its cell has 56 Ge, 28 H, 4 O and 2 C in all, on 1.28 nm², which makes 0.78 of the added species per nm².", "definition": "A binding energy is the energy that takes one electron out of that atom's core shell, with the other electrons relaxed and the nuclei held, as in the main line of an X-ray photoelectron spectrum (XPS). It counts from the clean face's vacuum level, with the substrate's own lines held where they are on the clean face, as spectra are aligned in practice. A measured spectrum counts from the sample's Fermi level, and so lies several eV lower, so it's the distances between the lines here, the substrate's included, that compare with one. A shift is this line less the other, so that a positive one is a higher binding energy. Its initial-state part is the change in the depth of the shell's Kohn–Sham level without a hole, and its final-state part is the rest, which is negative where the hole is better screened. Satellites, multiplets and vibrations are left out.", "method": "Plane-wave PAW DFT in VASP 6.6.1, in r²SCAN, HSE06 and PBEsol, all on that one structure, with a cutoff of 450 eV, real-space projectors, Gaussian smearing of 0.05 eV, a shifted 2×2 mesh, and the Coulomb kernel cut off across the vacuum. The PAW files are Ge_d, H, O and C. Each energy is the difference of two self-consistent total energies, with and without the hole (ΔSCF). The hole is spherical and has no spin, and the rest of the core is frozen. The runs have no spin. The electron leaves the slab. Our own classical correction turns the thin slab, with a hole in every cell, into a thick solid with one hole. It treats the hole as a charge in a layered dielectric (after Komsa and Pasquarello, Phys. Rev. Lett. 110, 095505, 2013), whose permittivity is the slab's own answer to a field in r²SCAN. With a hole the bands' fillings are held, with few or no empty bands, so VASP's warnings of too few bands and of their order are expected. The energy is minimised until a step gains under 3 meV, or for at most 16 steps (twice, if those still gain over 30), in PBEsol from the ground state's orbitals, and then in each other functional from the last one's. That aims at the state which grows out of the ground state, though where the hole pulls an empty level down, electrons can drift into it. Ge's 3d shell is in the valence, so a hole in its 3p shell stands in for one in 3d. HSE06 took one point of that mesh, plus r²SCAN's change from there to the whole mesh. Charges are Bader's, from critic2, and count the hole's own. They're only a rough guide to a shift, since a hole makes its atom's basin swell, and the border between two atoms of one element moves easily. So a species' gain of Bader electrons overstates what the hole draws from the slab, most of all where its atom is bonded to the surface. A bond here is a distance within about 0.4 Å of the sum of two covalent radii.", "scale": "The calculation gives only differences, so each functional is made to match one measured line of each element, which no shift depends on: C 1s at 290.84 eV in CH4 gas (as given by Wang and Chong, 2025); Ge 3d5/2 at 36.85 eV in GeH4 gas (our estimate from the unresolved doublet's 36.9 eV in Perry and Jolly, 1973, on a later calibration).", "known_errors": "Our lab check was on bare and ended faces of Si, Ge, diamond and SiC, small organic molecules on Si and Ge, and bare III–V faces. r²SCAN missed 31 measured shifts between two lines of one element in one sample by 0.12 eV on average, or 25% of their mean size (HSE06 by 0.12 eV and PBEsol by 0.14 eV), and by 0.6 at most, and had the right sign in 24 of the 25 of 0.2 eV or more. It missed 6 distances between lines of unlike elements by 0.17 eV on average, or 0.06% (HSE06 by 0.16 eV and PBEsol by 0.24 eV), and by 0.3 at most. In a change of those from one species or surface to another it missed by 0.23 eV, or 25% of the changes' mean size. That met our own marks. On the molecules by which we chose the PAW files, r²SCAN's shifts differed on average from those of all-electron PySCF, whose whole core relaxes, by 0.05 eV for C (1%; 10 molecules; 0.03 eV in the final-state part alone) and 0.04 eV for Ge (1%; 5 molecules; 0.10 eV in the final-state part alone). In tests on a few insulators and semiconductors, a line moved by 0.03 eV on average and 0.16 at most with the holes twice as far apart, at the same coverage (21 holes, in PBEsol); by 0.03 eV on average and 0.10 at most with a thicker slab (9 holes, in PBEsol); by 0.01 eV on average and 0.08 at most with a finer k-mesh (15 holes, in PBEsol); by 0.03 eV on average and 0.13 at most with a cutoff of 600 eV and exact projectors (9 holes, in r²SCAN). No shift of a surface species from a free molecule was checked against measurements, and such a one also has the error of the face's vacuum level. The lines are for this coverage, and include the field of the species in the other cells. In three PBEsol tests outside metals, a quarter of the coverage moved a line by 0.14 to 0.37 eV, or 14 to 27% of the species' change to the vacuum level. A line also depends on its structure: bonds 0.02 Å shorter moved one molecule's Hf 4f by 0.22 eV.", "substrate": {"about": "Its own lines are of a hole on one atom near the clean slab's middle, which is only 6 Å under its outermost atoms, moved by their initial-state shifts to the mean of that element's atoms there.", "binding_energy_eV": {"Ge 3d5/2": {"r²SCAN": 33.84, "HSE06": 33.95, "PBEsol": 33.87}}, "standard_deviation_of_those_atoms'_levels_in_r²SCAN_eV": {"Ge": 0.11}, "electronic_permittivity_in_the_slab's_middle_in_r²SCAN": 16.1, "change_of_the_vacuum_level_from_the_clean_face's_in_r²SCAN_eV": -0.27}, "lines": [{"line": "C 1s", "atom": "C1", "which_is": "C in C2H4, bonded to 2 H and C, and to Ge of the surface", "atoms_like_it_with_itself": 2, "bond_lengths_ang": {"H": [1.09, 1.1], "C": [1.52], "surface Ge": [1.98]}, "height_over_the_clean_face's_outermost_heavy_atom_ang": 0.0, "binding_energy_eV": {"r²SCAN": 288.88, "HSE06": 288.94, "PBEsol": 288.91}, "shifts": [{"from": "free C2H4's C bonded to 2 H and C", "eV": {"r²SCAN": -1.95, "HSE06": -1.91, "PBEsol": -2.02}, "initial-state_part_in_r²SCAN_eV": 0.76, "final-state_part_in_r²SCAN_eV": -2.71}], "in_r²SCAN": {"bader_charge_without_and_with_the_hole_e": [-0.26, -1.18], "species'_gain_of_bader_electrons_with_the_hole": 0.59, "range_of_the_like_atoms'_initial-state_shifts_from_this_one_eV": [0.0, 0.06], "correction_for_the_hole's_images_already_included_eV": 2.45}}, {"line": "Ge 3d5/2", "atom": "Ge2", "which_is": "surface Ge bonded to O and 2 Ge, and to C of the species", "atoms_like_it_with_itself": 1, "bond_lengths_ang": {"O": [1.81], "Ge": [2.43, 2.44], "species C": [1.98]}, "height_over_the_clean_face's_outermost_heavy_atom_ang": -1.5, "binding_energy_eV": {"r²SCAN": 34.49, "HSE06": 34.6, "PBEsol": 34.46}, "shifts": [{"from": "the substrate's own line", "eV": {"r²SCAN": 0.65, "HSE06": 0.65, "PBEsol": 0.59}, "initial-state_part_in_r²SCAN_eV": 0.19, "final-state_part_in_r²SCAN_eV": 0.46}], "in_r²SCAN": {"bader_charge_without_and_with_the_hole_e": [0.97, 0.78], "correction_for_the_hole's_images_already_included_eV": 2.24}}, {"line": "Ge 3d5/2", "atom": "Ge3", "which_is": "surface Ge bonded to H and 2 Ge, and to C of the species", "atoms_like_it_with_itself": 1, "bond_lengths_ang": {"H": [1.54], "Ge": [2.43, 2.45], "species C": [1.99]}, "height_over_the_clean_face's_outermost_heavy_atom_ang": -1.5, "binding_energy_eV": {"r²SCAN": 34.09, "HSE06": 34.17, "PBEsol": 34.08}, "shifts": [{"from": "the substrate's own line", "eV": {"r²SCAN": 0.25, "HSE06": 0.22, "PBEsol": 0.21}, "initial-state_part_in_r²SCAN_eV": -0.13, "final-state_part_in_r²SCAN_eV": 0.38}], "in_r²SCAN": {"bader_charge_without_and_with_the_hole_e": [0.66, 0.41], "correction_for_the_hole's_images_already_included_eV": 2.24}}], "agreement_of_the_functionals": {"shifts_whose_sign_they_agree_on": 3, "shifts_whose_sign_they_disagree_on": 0, "their_mean_span": "0.07 eV, or 7% of the shifts' mean size"}, "clean_face's_top_atoms'_binding_energies_in_r²SCAN_eV": ["Ge bonded to O and 3 Ge, 1.7 Å deep: 34.35", "Ge bonded to H and 3 Ge, 1.6 Å deep: 33.93", "Ge bonded to 4 Ge, 2.9 Å deep: 33.77"], "structure": {"about": "In Å, with z along the outward normal. The atoms with lines are numbered, and the rest of the species and the slab's nearest atoms follow.", "cell_ang": [[11.313, 0.0, 0.0], [0.0, 11.313, 0.0], [0.0, 0.0, 22.0]], "atoms": ["C1 0.00 0.00 0.00", "Ge2 -0.67 1.09 -1.51", "Ge3 2.14 -1.59 -1.48", "C 1.44 -0.49 0.02", "H 2.13 0.35 0.09", "H 1.60 -1.11 0.91", "H -0.18 0.64 0.87", "H -0.70 -0.83 0.07", "H 3.13 -2.59 -0.85", "O -1.73 2.37 -0.76", "H -2.38 1.98 -0.17", "Ge -2.10 -0.26 -2.94", "Ge 3.50 -0.18 -2.93", "Ge 0.77 2.53 -2.88", "Ge 0.64 -2.96 -2.86", "H 4.82 1.33 -0.20", "O -3.47 -1.58 -0.04", "Ge 4.46 1.69 -1.66", "Ge -3.03 -2.15 -1.69", "O 2.34 3.79 0.09", "H -0.90 -4.27 -0.17", "Ge -1.25 -3.92 -1.63", "Ge 2.68 3.45 -1.65"]}, "run_times": ["the ground state of a slab in VASP, in PBEsol and then r²SCAN, with its answer to a field (90 atoms): 1,138 s on 16 vCPUs (Intel Xeon).", "the ground state of a slab in VASP, in PBEsol and then r²SCAN and then HSE06 (90 atoms): 1,991 s on 16 vCPUs (Intel Xeon).", "a core hole of a slab in VASP, in PBEsol and then r²SCAN, 3 runs (90 atoms): 446 to 472 s each on 16 vCPUs (AMD EPYC, Intel Xeon).", "a core hole of a slab in VASP, in PBEsol and then r²SCAN and then HSE06, 3 runs (90 atoms): 1,250 to 1,771 s each on 16 vCPUs (AMD EPYC, Intel Xeon)."]}